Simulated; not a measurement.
{"formula": "Ti2Fe2Ir2InGa", "space_group": "P-4m2", "property": "relaxed structure and formation energy", "method": {"name": "r²SCAN", "program": "dft", "known_error": "On magnetic metals in our tests, it missed measured formation enthalpies by 0.08 eV per atom and volumes by 2% on average. Its competing phases and elements may have used any of our builds. Put on one zero, their energies agreed within 0.13 meV per atom in nine of ten, but about one magnetic run in fifty ended in another state."}, "notes": ["A learned potential took the relaxation's first steps, and DFT finished it. No distortion of lower symmetry was looked for, except any that an order of spins or orbitals brings, so the crystal may be unstable against one.", "The values with spin–orbit coupling rest on a further run, with no atom moved and the spins started along c. All the others leave it out.", "The hull is built from a list of measured and predicted phases of these elements, in the same method. Most of those were relaxed by a learned potential and then loosely by DFT, which in a few left the potential's cell as it was.", "In our tests the cohesive energies of 22 transition metals missed by 0.4 eV per atom on average, and a compound carries its elements' errors in proportion.", "The states at the Fermi level are averaged over about 0.1 eV.", "A label such as Ti1 counts that element's sites, in the structure's order.", "Our list of phases has no other structure of this formula, so none was compared.", "r²SCAN puts the magnetic metals Cr, Fe and Co too low in energy beside many of their compounds, so one that has been made can seem unstable, most of all where that element is among its competing phases. In our tests, the formation energies of CoSb, Co₂P, Zr₂Co, HfCo₂, FeGe, FeSi and Cr₃Si lay about 0.1 to 0.2 eV per atom above measured ones, but those of Pt's alloys with Cr or Fe (CrPt₃, FePt, FePt₃ and Fe₃Pt) lay about as far below.", "r²SCAN can give a metal moments that are too large, or that the real one lacks, and can choose the wrong order."], "structure": {"cell": {"a": 4.373, "c": 6.115}, "sites": [["Ti", "1a", 0, 0, 0], ["Ti", "1c", 0.5, 0.5, 0.5], ["Fe", "2g", 0, 0.5, 0.262], ["Ir", "2g", 0, 0.5, 0.7324], ["In", "1b", 0.5, 0.5, 0], ["Ga", "1d", 0, 0, 0.5]], "relaxed_in": "r²SCAN", "before_relaxation": {"source": "a calculated one from the Open Quantum Materials Database", "space_group": "P-4m2", "cell": {"a": 4.306, "c": 6.14}, "sites": [["Ti", "1a", 0, 0, 0], ["Ti", "1c", 0.5, 0.5, 0.5], ["Fe", "2g", 0, 0.5, 0.2599], ["Ir", "2g", 0, 0.5, 0.738], ["In", "1b", 0.5, 0.5, 0], ["Ga", "1d", 0, 0, 0.5]]}}, "values": {"formation_energy_eV_per_atom": -0.476, "energy_above_hull_meV_per_atom": 97, "cohesive_energy_eV_per_atom": 5.25, "band_gap_eV": 0.0, "states_at_fermi_level_per_eV_per_atom": 0.34, "unenhanced_sommerfeld_coefficient_mJ_per_K2_per_mol_of_atoms": 0.81, "density_g_per_cm3": 11.03, "volume_Å3_per_atom": 14.62, "magnetic_order": "antiferromagnetic", "kind_of_order_is_decided_in_this_method": true, "net_moment_μB_per_formula_unit": 0.0, "formation_energy_with_spin_orbit_eV_per_atom": -0.47, "band_gap_with_spin_orbit_eV": 0.0, "states_at_fermi_level_with_spin_orbit_per_eV_per_atom": 0.36, "dimensions_of_bonding": 3, "is_polar": false, "nearest_neighbours_Å": {"Ir–Ga": 2.61, "Ti–Ir": 2.61, "Ti–Fe": 2.63, "Fe–In": 2.71}, "neighbours": {"Ti1": "4 Fe at 2.71 Å, 4 Ir at 2.73 Å, 2 Ga at 3.06 Å and 4 In at 3.09 Å", "Ti2": "4 Ir at 2.61 Å, 4 Fe at 2.63 Å, 2 In at 3.06 Å and 4 Ga at 3.09 Å", "Fe": "4 Ti (2 at 2.63 and 2 at 2.71 Å), 2 Ga at 2.63 Å, 2 In at 2.71 Å and 5 Ir (1 at 2.88 and 4 at 3.09 Å)", "Ir": "4 Ti (2 at 2.61 and 2 at 2.73 Å), 2 Ga at 2.61 Å, 2 In at 2.73 Å and 5 Fe (1 at 2.88 and 4 at 3.09 Å)", "In": "4 Fe at 2.71 Å, 4 Ir at 2.73 Å and 6 Ti (2 at 3.06 and 4 at 3.09 Å)", "Ga": "4 Ir at 2.61 Å, 4 Fe at 2.63 Å and 6 Ti (2 at 3.06 and 4 at 3.09 Å)"}, "lowest_mixture_of_other_formulas": [{"formula": "TiIrGa", "space_group": "P-62m", "share_of_atoms": 0.375, "formation_energy_eV_per_atom": -0.865, "structure_is_from": "Alexandria"}, {"formula": "Fe", "share_of_atoms": 0.25}, {"formula": "Ti3Ir2In3", "space_group": "P-62m", "share_of_atoms": 0.2, "formation_energy_eV_per_atom": -0.617, "structure_is_by_analogy": true}, {"formula": "Ti2Ir3In2", "space_group": "R-3m", "share_of_atoms": 0.175, "formation_energy_eV_per_atom": -0.716, "structure_is_by_analogy": true}], "energy_above_that_mixture_meV_per_atom": 97}, "notes_on_the_results": {"notes": ["The formation energy is relative to ω-Ti (lower in r²SCAN than its usual form), ferromagnetic bcc Fe, fcc Ir, tetragonal In and α-Ga."]}, "run_times": {"relaxation_and_ground_state": ["The learned potential PET-OMat, first guess at the structure, which DFT may not use (8 atoms): 8 s on 4 vCPUs (Intel Xeon).", "r²SCAN single point, 2 runs (8 atoms, spin-polarised): 30 s (96 k-points) and 58 s (392 k-points, light settings) on 4 vCPUs (AMD EPYC).", "r²SCAN relaxation, 3 runs (spin-polarised): from 18 s (8 atoms, 300 k-points, 5 steps) to 90 s (32 atoms, 90 k-points, 6 steps) on 16 vCPUs (AMD EPYC), summing to 2.2 min.", "r²SCAN relaxation (8 atoms, 300 k-points, 6 steps): 18 s on 4 vCPUs (AMD EPYC).", "r²SCAN single point, 8 runs: from 10 s (8 atoms, 392 k-points, light settings) to 66 s (16 atoms, 196 k-points, spin-polarised, light settings) on 4 vCPUs (AMD EPYC), summing to 5.0 min.", "r²SCAN single point, 5 runs (spin-polarised): from 21 s (16 atoms, 200 k-points, light settings) to 52 s (32 atoms, 128 k-points, light settings) on 16 vCPUs (AMD EPYC), summing to 2.6 min.", "r²SCAN single point with band energies (8 atoms, 720 k-points, bands at 318 k-points, spin-polarised): 32 s on 16 vCPUs (AMD EPYC).", "r²SCAN single point with density of states (8 atoms, 245 k-points, 1,960-point k-mesh for the density of states, spin-polarised): 22 s on 16 vCPUs (AMD EPYC).", "r²SCAN+SOC single point with density of states (8 atoms, 245 k-points, 1,960-point k-mesh for the density of states): 34 s on 16 vCPUs (AMD EPYC).", "Together these used 2.1 vCPU-hours."]}}